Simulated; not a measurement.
{"formula": "PbTeO3", "space_group": "P4_1", "property": "band gap", "method": {"name": "HSE06, without phonons or spin–orbit coupling, but for the values that name the coupling", "program": "dft", "known_error": "In our tests on 56 compounds of Tl, Pb or Bi, HSE06 without spin–orbit coupling missed the measured gap by 0.5 eV on average, and was usually too wide."}, "notes": ["HSE06's band edges were sought on its k-mesh, at points where the ground state's bands lie at or near their edges, and where its own levels pointed to a narrower gap. So a place that symmetry doesn't fix is usually taken from those bands, and is only rough.", "The change that spin–orbit coupling makes to the gap is from HSE06 made self-consistent with it.", "In our tests on 16 gaps under 4 eV, HSE06 with the coupling was 0.2 eV narrower than measured on average, and it can be 1 eV narrower in an ionic crystal.", "Coordinates of k are in the reciprocal axes of the conventional cell."], "structure": {"cell": {"a": 5.363, "c": 11.998}, "sites": [["Pb", "4a", 0.2442, 0.2441, 0], ["Te", "4a", 0.2497, 0.2562, 0.4913], ["O", "4a", 0.018, 0.6143, 0.3387], ["O", "4a", 0.0634, 0.8801, 0.9521], ["O", "4a", 0.1215, 0.4773, 0.5976]], "relaxed_in": "r²SCAN", "starting_structure": "a calculated one from the Materials Project"}, "values": {"band_gap_eV": 3.82, "gap_type": "indirect", "valence_top_at": "near k = (0.36, 0.06, 0)", "conduction_bottom_at": "M", "least_direct_gap_eV": 4.13, "least_direct_gap_at": "near k = (0.2, 0.19, 0)", "band_gap_with_spin_orbit_eV": 3.62, "least_direct_gap_with_spin_orbit_eV": 3.83}, "ground_state": {"method": "r²SCAN", "program": "dft", "energy_above_hull_meV_per_atom": 0, "band_gap_eV": 3.18, "band_gap_with_spin_orbit_eV": 2.99, "magnetic_order": "none"}, "run_times": {"this_property": ["HSE06 single point with band energies, 2 runs (20 atoms): 30 s (18 k-points, bands at 5 k-points) and 56 s (16 k-points, bands at 6 k-points) on 16 vCPUs (AMD EPYC).", "HSE06+SOC single point with band energies (20 atoms, 18 k-points, bands at 5 k-points): 3.1 min on 32 vCPUs (AMD EPYC).", "Together these used 2.1 vCPU-hours."]}}